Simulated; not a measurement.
{"formula": "TlYS2", "space_group": "R-3m", "property": "orbital make-up of the electronic states", "method": {"name": "r²SCAN+rVV10, with Löwdin's projections of the states", "program": "our DFT code", "known_error": "In our tests on 61 crystals, our DFT code and VASP agreed within 0.05 eV on a centre and 1 point on a share nine times in ten, but another choice of orbitals often changes a share by 10 to 60% of itself, and typically moves a centre by 0.1 eV, or by 0.3 for an early metal's d and 0.7 for a metal's p."}, "notes": ["Our DFT code projects the states on free atoms' orbitals, made orthogonal by Löwdin's method, and our own script averages over energy, so counts and shares are approximate.", "A shell's centre is the mean energy of the middle 80% of its filled states, over all its element's atoms, and its marks are the means around their 10% and 90% points. Its count includes its share of the bonds, so a formally empty shell has one too.", "Energies are from the valence-band top, and states are counted down to −17 eV. A shell may have gaps between its marks, so its centre is a mean and needn't be a level. Weight in a distant band can pull a mark far out, and the centre too.", "The shares of the highest filled and the lowest empty state are means over any states that are degenerate with them. Those within 0.3 eV can differ, since a flatter band nearby can outweigh that state.", "The rest of the states lies in shells that aren't named, such as most elements' outer s, or in no orbital, as between the atoms. Most metals' empty p shells aren't projected on, so their neighbours' counts and shares take in part of that weight.", "The d shell of Y is wide enough to take in part of the neighbours' states, so its weight in the filled states can be too high.", "These states are calculated without spin–orbit coupling, which would split Tl 6p.", "The remaining notes are on the crystal's structure and ground state.", "The gap in r²SCAN+rVV10 is typically 20 to 30% too narrow, by our tests.", "With spin–orbit coupling a gap in r²SCAN+rVV10 is usually too narrow, so it needn't be nearer the real one than the gap without."], "values": {"filled_shells": {"Tl 6s": {"electrons_per_atom": 1.9, "centre_eV": -4.59, "lower_mark_eV": -6.2, "upper_mark_eV": -1.4}, "Tl 6p": {"electrons_per_atom": 0.9, "centre_eV": null, "lower_mark_eV": null, "upper_mark_eV": -2.2}, "Y 4d": {"electrons_per_atom": 1.7, "centre_eV": null, "lower_mark_eV": null, "upper_mark_eV": -1.7}, "S 3p": {"electrons_per_atom": 4.7, "centre_eV": -2.59, "lower_mark_eV": -4.2, "upper_mark_eV": -1.4}}, "shares_within_0.3_eV_of_the_valence_band_top_percent": {"S 3p": 76, "Tl 6s": 20, "Y 4d": 1, "Tl 6p": 1, "the rest": 2}, "shares_within_0.3_eV_of_the_conduction_band_bottom_percent": {"Tl 6p": 42, "Y 4d": 31, "S 3p": 13, "Tl 6s": 1, "the rest": 13}, "shares_of_the_highest_filled_state_percent": {"S 3p": 78, "Tl 6s": 20, "the rest": 2}, "shares_of_the_lowest_empty_state_percent": {"Tl 6p": 68, "S 3p": 18, "the rest": 14}}, "structure": {"cell": {"a": 3.994, "c": 22.37}, "sites": [["Tl", "3a", 0, 0, 0], ["Y", "3b", 0, 0, 0.5], ["S", "6c", 0, 0, 0.2334]], "relaxed_in": "r²SCAN+rVV10", "starting_structure": "a calculated one from the Materials Project"}, "ground_state": {"method": "r²SCAN+rVV10", "program": "our DFT code", "energy_above_hull_meV_per_atom": 0, "magnetic_order": "none"}, "notes_on_the_results": {"notes": ["Part of Tl 6p lies far down, among the s bands, which pull its lower mark down to −12.5 eV, and can pull its centre too, which comes out at −5.07 eV, so neither is given as a value.", "Part of Y 4d lies far down, among the s bands, which pull its lower mark down to −12.2 eV, and can pull its centre too, which comes out at −3.91 eV, so neither is given as a value.", "The remaining notes are on the crystal's structure and ground state.", "An estimate puts this formula's other structure higher. It rests on a stored DFT result in our DFT code's r²SCAN, shifted by a fit to the scale of our DFT code's r²SCAN+rVV10. Only the shift depends on a structure that a learned potential relaxed."]}, "run_times": {"this_property": ["Our DFT code, r²SCAN+rVV10 single point with density of states (4 atoms, 8×8×8 k-mesh, 16×16×16 k-mesh for the density of states): 8 s on 16 vCPUs (AMD EPYC)."]}}